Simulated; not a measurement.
{"formula": "BaNi2Si2", "space_group": "I4/mmm", "property": "orbital make-up of the electronic states", "method": {"name": "r²SCAN, with Löwdin's projections of the states", "program": "our DFT code", "known_error": "In our tests on 61 crystals, our DFT code and VASP agreed within 0.05 eV on a centre and 1 point on a share nine times in ten, but another choice of orbitals often changes a share by 10 to 60% of itself, and typically moves a centre by 0.1 eV, or by 0.3 for an early metal's d and 0.7 for a metal's p."}, "notes": ["Our DFT code projects the states on free atoms' orbitals, made orthogonal by Löwdin's method, and our own script averages over energy, so counts and shares are approximate.", "A shell's centre is the mean energy of the middle 80% of its filled states, over all its element's atoms, and its marks are the means around their 10% and 90% points. Its count includes its share of the bonds, so a formally empty shell has one too.", "Energies are from the Fermi level, and states are counted down to −12 eV, or −17 for Ba 5p and Si 3p. A shell may have gaps between its marks, so its centre is a mean and needn't be a level. Weight in a distant band can pull a mark far out, and the centre too.", "Densities of states are of both spins, and are converged to about 5%, except beside narrow peaks and in dips. Those at the Fermi level are averaged over about 0.1 eV, so beside a steep edge they take in its tail.", "The rest of the states lies in shells that aren't named, such as most elements' outer s, or in no orbital, as between the atoms. Most metals' empty p shells aren't projected on, so their neighbours' counts and shares take in part of that weight.", "The empty d shell of Ba is projected on for the shares, and not for the counts.", "The d shell of Ba is wide enough to take in part of the neighbours' states, so its weight at the Fermi level can be too high.", "These states are calculated without spin–orbit coupling, which would split Ba 5p."], "structure": {"cell": {"a": 4.075, "c": 11.721}, "sites": [["Ba", "2a", 0, 0, 0], ["Ni", "4d", 0, 0.5, 0.25], ["Si", "4e", 0, 0, 0.3328]], "relaxed_in": "r²SCAN", "starting_structure": "a calculated one from the Alexandria database"}, "values": {"filled_shells": {"Ba 5p": {"electrons_per_atom": 6.0, "centre_eV": -13.6, "lower_mark_eV": -13.9, "upper_mark_eV": -12.8}, "Ni 3d": {"electrons_per_atom": 8.9, "centre_eV": -2.45, "lower_mark_eV": -3.8, "upper_mark_eV": -1.1}, "Si 3p": {"electrons_per_atom": 3.3, "centre_eV": -3.09, "lower_mark_eV": -5.7, "upper_mark_eV": -0.7}}, "states_at_the_fermi_level_per_eV_per_atom": 0.47, "mean_states_per_eV_per_atom_in_ranges_from_the_fermi_level": {"−1.5 to 0 eV": 0.58, "−0.3 to 0 eV": 0.5, "0 to 0.3 eV": 0.49, "0 to 1.5 eV": 0.5}, "shares_at_the_fermi_level_percent": {"Ni 3d": 39, "Si 3p": 36, "Ba 5d": 13, "the rest": 12}, "states_at_the_fermi_level_per_eV_per_atom_of_its_element": {"Ba 5d": 0.31, "Ni 3d": 0.46, "Si 3p": 0.42}}, "ground_state": {"method": "r²SCAN", "program": "our DFT code", "energy_above_hull_meV_per_atom": 77, "magnetic_order": "none"}, "notes_on_the_results": {"notes": ["Within 1.5 eV of the Fermi level the density of states, per eV and atom and averaged over about 0.1 eV, is highest (0.91) at −0.75 eV. It stays above half of that from −1.28 to +1.13 eV. Within 1.5 eV of the Fermi level it is lowest (0.36) at +1.35 eV.", "The remaining notes are on the crystal's structure and ground state.", "The crystal lies 77 meV per atom above another structure of this formula, a measured one (COD 7221340) in space group Cmcm."]}, "run_times": {"this_property": ["Our DFT code, r²SCAN single point with density of states, 2 runs (5 atoms, 9×9×9 k-mesh, 17×17×17 k-mesh for the density of states): 39 to 66 s each on 4 vCPUs (Intel Xeon).", "Of these, the runs added for the analysis of the shells (methods run: r²SCAN) used 4.4 vCPU-minutes.", "Of these, the runs added for the analysis of the Fermi level (methods run: r²SCAN) used 2.6 vCPU-minutes.", "A calculation may also rest on runs that weren't added for it."]}}